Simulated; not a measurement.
{"formula": "BaAuScTe3", "space_group": "Pnma", "property": "effective masses", "method": {"name": "r²SCAN+rVV10 without spin–orbit coupling or phonons, as the bare bands' conductivity masses, averaged over each edge's carriers at 300 K", "program": "The DFT code and BoltzTraP2 26.3.1", "known_error": "In our tests against HSE06 with spin–orbit coupling, r²SCAN's mean masses were 8% off for the electrons of 12 semiconductors and 13% off for the holes of nine, which were mostly too light."}, "notes": ["A carrier's mass is the harmonic mean over directions.", "The distance to the next band is the least at one k-point, among the states within 0.1 eV of the edge.", "Spin–orbit coupling on its heavy atoms can change the masses markedly.", "The remaining notes are on the crystal's structure and ground state.", "Without spin–orbit coupling, a narrow gap in r²SCAN+rVV10 of a compound of Sb, Te, Hg or Tl can be too wide as well as too narrow.", "With spin–orbit coupling a gap in r²SCAN+rVV10 is usually too narrow, so it needn't be nearer the real one than the gap without."], "caution": "The crystal's structure or ground state is in some doubt; see the notes after the results.", "values": {"electron_mass_mₑ": 0.81, "electron_masses_by_direction_mₑ": {"along b": 0.37, "along a": 1.2, "along c": 5.2}, "electron_density_of_states_mass_mₑ": 1.4, "effective_density_of_conduction_states_at_300_K_per_cm3": 4e+19, "conduction_bottom_at": "Γ", "distance_to_the_next_conduction_band_eV": 0.0, "hole_mass_mₑ": 0.39, "hole_masses_by_direction_mₑ": {"along b": 0.19, "along c": 0.67, "along a": 1.1}, "hole_density_of_states_mass_mₑ": 0.48, "effective_density_of_valence_states_at_300_K_per_cm3": 8.3e+18, "valence_top_at": "Γ", "distance_to_the_next_valence_band_eV": 0.1}, "structure": {"cell": {"a": 14.691, "b": 4.366, "c": 11.362}, "sites": [["Ba", "4c", 0.2224, 0.25, 0.0491], ["Au", "4c", 0.4909, 0.25, 0.5869], ["Sc", "4c", 0.0154, 0.25, 0.3328], ["Te", "4c", 0.0972, 0.25, 0.5677], ["Te", "4c", 0.3581, 0.25, 0.7635], ["Te", "4c", 0.3911, 0.25, 0.3634]], "relaxed_in": "r²SCAN+rVV10", "starting_structure": "a calculated one from the Open Quantum Materials Database"}, "ground_state": {"method": "r²SCAN+rVV10", "program": "dft", "energy_above_hull_meV_per_atom": 13, "magnetic_order": "none"}, "notes_on_the_results": {"notes": ["The remaining notes are on the crystal's structure and ground state.", "The ground state's band edges weren't searched for again with spin–orbit coupling, so its gap with that may be too wide."]}, "run_times": {"this_property": ["r²SCAN+rVV10 single point with band energies, 6 runs (24 atoms, 40 k-points): from 36 s (bands at 24 k-points) to 2.8 min (bands at 320 k-points) on 16 vCPUs (Intel Xeon), summing to 12 min.", "BoltzTraP2, band interpolation and Boltzmann transport (24 atoms, 8 bands, 463 irreducible k-points): 9 s on 4 vCPUs (AMD EPYC).", "Together these used 3.1 vCPU-hours."]}}